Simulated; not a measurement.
{"formula": "Ag14AuSn", "space_group": "Amm2", "property": "Bader charges", "method": {"name": "r²SCAN, with Bader's analysis of the density", "program": "our DFT code", "known_error": "In our tests on over 100 crystals, our DFT code's and VASP's mean charges of an element differed by 0.01 e in the median, and by about 0.3 e at most, in perchlorates, where our DFT code's match a calculation with all the electrons."}, "notes": ["Sites are numbered by element in the order of the structure's list, and are given only where an element's atoms differ by 0.05 e or more.", "A Bader charge is not an oxidation state: in a salt it's usually smaller, and in an alloy it also counts how the atoms share the space.", "Our own script averages the atoms' charges, and gives any maximum of the density on a bond between two like atoms of a non-metal or metalloid to those atoms.", "Electrons between the atoms, as in an electride, count as an atom's unless the density has a maximum there.", "The values leave out spin–orbit coupling."], "structure": {"cell": {"a": 9.588, "b": 5.84, "c": 10.095}, "sites": [["Ag", "2a", 0, 0, -0.0004], ["Ag", "2a", 0, 0, 0.5], ["Ag", "4c", 0.2452, 0, 0.1652], ["Ag", "4c", 0.248, 0, 0.6666], ["Ag", "4d", 0, 0.2502, 0.2495], ["Ag", "4e", 0.5, 0.2495, 0.0817], ["Ag", "8f", 0.2454, 0.2486, 0.9173], ["Au", "2b", 0.5, 0, 0.8323], ["Sn", "2b", 0.5, 0, 0.3308]], "relaxed_in": "r²SCAN", "starting_structure": "a calculated one from the Alexandria database"}, "values": {"mean_charges_e": {"Ag": 0.0, "Au": -0.47, "Sn": 0.43}, "charges_of_unlike_sites_e": {"Ag1": 0.0, "Ag2": 0.01, "Ag3": -0.03, "Ag4": 0.03, "Ag5": 0.0, "Ag6": 0.01, "Ag7": 0.0}, "mean_basin_volumes_Å3": {"Ag": 17.4, "Au": 20.5, "Sn": 19.1}}, "ground_state": {"method": "r²SCAN", "program": "our DFT code", "energy_above_hull_meV_per_atom": 13, "magnetic_order": "none"}, "run_times": {"this_property": ["Our DFT code, r²SCAN single point with Bader charges (16 atoms, 864 k-points): 71 s on 16 vCPUs (AMD EPYC)."]}}